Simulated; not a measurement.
{"formula": "VMnFe4", "space_group": "P2/c", "property": "orbital make-up of the electronic states", "method": {"name": "r²SCAN, with Löwdin's projections of the states", "program": "our DFT code", "known_error": "In our tests on 61 crystals, our DFT code and VASP agreed within 0.05 eV on a centre and 1 point on a share nine times in ten, but another choice of orbitals often changes a share by 10 to 60% of itself, and typically moves a centre by 0.1 eV, or by 0.3 for an early metal's d and 0.7 for a metal's p."}, "notes": ["Our DFT code projects the states on free atoms' orbitals, made orthogonal by Löwdin's method, and our own script averages over energy, so counts and shares are approximate.", "A shell's centre is the mean energy of the middle 80% of its filled states, over all its element's atoms, and its marks are the means around their 10% and 90% points. Its count includes its share of the bonds, so a formally empty shell has one too.", "Energies are from the Fermi level, and states are counted down to −12 eV, or −17 for V 3d. A shell may have gaps between its marks, so its centre is a mean and needn't be a level. Weight in a distant band can pull a mark far out, and the centre too.", "Densities of states are of both spins, and are converged to about 5%, except beside narrow peaks and in dips. Those at the Fermi level are averaged over about 0.1 eV, so beside a steep edge they take in its tail.", "The rest of the states lies in shells that aren't named, such as most elements' outer s, or in no orbital, as between the atoms. Most metals' empty p shells aren't projected on, so their neighbours' counts and shares take in part of that weight.", "The remaining notes are on the crystal's structure and ground state.", "r²SCAN puts the magnetic metals Cr, Fe and Co too low in energy beside many of their compounds, so one that has been made can seem unstable, most of all where that element is among its competing phases.", "r²SCAN can give a metal moments that are too large, or that the real one lacks, and can choose the wrong order."], "values": {"filled_shells": {"V 3d": {"electrons_per_atom": 3.9, "centre_eV": -2.31, "lower_mark_eV": -4.1, "upper_mark_eV": -0.6}, "Mn 3d": {"electrons_per_atom": 5.8, "centre_eV": -2.06, "lower_mark_eV": -4.2, "upper_mark_eV": -0.6}, "Fe 3d": {"electrons_per_atom": 6.8, "centre_eV": -2.36, "lower_mark_eV": -4.2, "upper_mark_eV": -0.7}}, "states_at_the_fermi_level_per_eV_per_atom": 0.64, "mean_states_per_eV_per_atom_in_ranges_from_the_fermi_level": {"−1.5 to 0 eV": 1.4, "−0.3 to 0 eV": 0.72, "0 to 0.3 eV": 0.58, "0 to 1.5 eV": 0.72}, "shares_at_the_fermi_level_percent": {"Fe 3d": 46, "V 3d": 22, "Mn 3d": 16, "the rest": 15}, "states_at_the_fermi_level_per_eV_per_atom_of_its_element": {"V 3d": 0.85, "Mn 3d": 0.61, "Fe 3d": 0.44}}, "structure": {"cell": {"a": 2.542, "b": 8.188, "c": 7.064, "beta": 89.83}, "sites": [["V", "2e", 0, 0.1247, 0.25], ["Mn", "2e", 0, 0.6251, 0.25], ["Fe", "4g", 0.3597, 0.374, 0.0835], ["Fe", "4g", 0.3414, 0.1233, 0.5833]], "relaxed_in": "r²SCAN", "starting_structure": "a calculated one from the Alexandria database"}, "ground_state": {"method": "r²SCAN", "program": "our DFT code", "energy_above_hull_meV_per_atom": 119, "magnetic_order": "ferrimagnetic"}, "notes_on_the_results": {"notes": ["Within 1.5 eV of the Fermi level the density of states, per eV and atom and averaged over about 0.1 eV, is highest (2.00) at the lower end of that range. Within 1.5 eV of the Fermi level it is lowest (0.53) at +0.25 eV."]}, "run_times": {"this_property": ["Our DFT code, r²SCAN single point with density of states (12 atoms, 350 k-points, 2,080-point k-mesh for the density of states, spin-polarised): 1.8 min on 16 vCPUs (AMD EPYC)."]}}